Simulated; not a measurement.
{"series": "Mn in place of Al at the dislocations of AlN", "what_changes": "the dislocation", "about": "These values are gathered from the members' own records, and the series may have further members that aren't given here. A pair of members is compared in the methods that have both. The methods disagree on it if two put it in opposite orders, each by more than any stated margin, and it's otherwise too close to tell if one is within that margin. Signs are counted likewise. A percentage is null where the mean size is within the margin. Agreement between methods doesn't show that they're right.", "quantities": [{"quantity": "the binding energy at the best place found, with the Fermi level at mid-gap unless a note says otherwise, in eV (positive for attraction)", "methods_and_checks": ["Plane-wave PAW DFT, on periodic arrays of dislocations 1 to 4 nm apart. r²SCAN relaxed the structures, and the other methods are single points. This kind of calculation missed its small check against measurements. In Si, r²SCAN binds neutral O 44% and neutral B 90% more strongly than measured, and neutral Au 53% more weakly, though measurements average over sites. A weaker check of sites, mostly against images of nitride alloys, passed with 9 of 10: in eight cases in GaN, AlN and diamond (four from one experiment) r²SCAN puts the solute on the observed side of the core, as its size alone would, and in GaN it picks the dislocation that gathers more Al, but not the one that gathers more Mg. Binding energies in other hosts, and the charge levels, are unchecked."], "members": [{"member": "perfect basal screw dislocation (shuffle set)", "note": "Its charge is −1 at the core and −1 in the perfect crystal.", "r²SCAN": 1.05, "HSE06": 1.05, "dielectric-dependent r²SCAN hybrid": 1.13}, {"member": "threading edge (a-type) dislocation (4 ring)", "note": "Its charge is −1 at the core and −1 in the perfect crystal. Its record lists doubts.", "r²SCAN": 1.59, "HSE06": 1.65, "dielectric-dependent r²SCAN hybrid": 1.84}, {"member": "threading screw (c-type) dislocation", "note": "Its charge is −1 at the core and −1 in the perfect crystal.", "r²SCAN": 2.05, "HSE06": 2.11, "dielectric-dependent r²SCAN hybrid": 2.24}, {"member": "threading mixed (a+c) dislocation", "note": "Its charge is −1 at the core and −1 in the perfect crystal. Its record lists doubts.", "r²SCAN": 1.56, "HSE06": 1.56, "dielectric-dependent r²SCAN hybrid": 1.68}], "agreement": {"margin": 0.03, "all methods": {"on_each_member's_sign": {"agree": 4, "disagree": 0}, "on_each_pair's_order": {"agree": 5, "disagree": 0, "too_close_to_tell": 1}}, "HSE06 against r²SCAN": {"on_each_member's_sign": {"agree": 4, "disagree": 0}, "on_each_pair's_order": {"agree": 5, "disagree": 0, "too_close_to_tell": 1}, "mean_difference": 0.03, "mean_absolute_difference_as_percent_of_the_mean_size": 1.9, "mean_absolute_difference_in_changes_between_members_as_percent_of_their_mean_size": 7.9}, "dielectric-dependent r²SCAN hybrid against r²SCAN": {"on_each_member's_sign": {"agree": 4, "disagree": 0}, "on_each_pair's_order": {"agree": 5, "disagree": 0, "too_close_to_tell": 1}, "mean_difference": 0.16, "mean_absolute_difference_as_percent_of_the_mean_size": 10.2, "mean_absolute_difference_in_changes_between_members_as_percent_of_their_mean_size": 19.1}}}]}